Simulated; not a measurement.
{"formula": "CuAu2ZnGa", "space_group": "P2_1/m", "property": "orbital make-up of the electronic states", "method": {"name": "r²SCAN, with Löwdin's projections of the states", "program": "our DFT code", "known_error": "In our tests on 61 crystals, our DFT code and VASP agreed within 0.05 eV on a centre and 1 point on a share nine times in ten, but another choice of orbitals often changes a share by 10 to 60% of itself, and typically moves a centre by 0.1 eV, or by 0.3 for an early metal's d and 0.7 for a metal's p."}, "notes": ["Our DFT code projects the states on free atoms' orbitals, made orthogonal by Löwdin's method, and our own script averages over energy, so counts and shares are approximate.", "A shell's centre is the mean energy of the middle 80% of its filled states, over all its element's atoms, and its marks are the means around their 10% and 90% points. Its count includes its share of the bonds, so a formally empty shell has one too.", "In our tests against measurement (in arXiv:1505.05245 and arXiv:2007.11150), r²SCAN put the d states of Zn and Cd 1.6 to 3.2 eV too high.", "Energies are from the Fermi level, and states are counted down to −12 eV, or −17 for Zn 3d, Ga 4s and Ga 4p. A shell may have gaps between its marks, so its centre is a mean and needn't be a level. Weight in a distant band can pull a mark far out, and the centre too.", "Densities of states are of both spins, and are converged to about 5%, except beside narrow peaks and in dips. Those at the Fermi level are averaged over about 0.1 eV, so beside a steep edge they take in its tail.", "These states are calculated without spin–orbit coupling, which would split Au 5d."], "caution": "Some of these results are doubtful; see the notes after them.", "values": {"filled_shells": {"Cu 3d": {"electrons_per_atom": 9.8, "centre_eV": -3.04, "lower_mark_eV": -4.7, "upper_mark_eV": -2.3}, "Au 5d": {"electrons_per_atom": 9.7, "centre_eV": -5.44, "lower_mark_eV": -7.1, "upper_mark_eV": -3.5}, "Zn 3d": {"electrons_per_atom": 10.0, "centre_eV": -8.01, "lower_mark_eV": -8.3, "upper_mark_eV": -6.9}, "Ga 4s": {"electrons_per_atom": 1.4, "centre_eV": -6.77, "lower_mark_eV": -10.4, "upper_mark_eV": -1.2}, "Ga 4p": {"electrons_per_atom": 2.6, "centre_eV": -4.48, "lower_mark_eV": -8.7, "upper_mark_eV": -0.8}}, "states_at_the_fermi_level_per_eV_per_atom": 0.23, "mean_states_per_eV_per_atom_in_ranges_from_the_fermi_level": {"−1.5 to 0 eV": 0.26, "−0.3 to 0 eV": 0.2, "0 to 0.3 eV": 0.26, "0 to 1.5 eV": 0.28}, "shares_at_the_fermi_level_percent": {"Ga 4p": 26, "Au 5d": 12, "Ga 4s": 9, "Cu 3d": 6, "the rest": 46}, "states_at_the_fermi_level_per_eV_per_atom_of_its_element": {"Cu 3d": 0.073, "Au 5d": 0.069, "Zn 3d": 0.005, "Ga 4s": 0.1, "Ga 4p": 0.31}}, "structure": {"cell": {"a": 6.332, "b": 3.756, "c": 6.412, "beta": 89.69}, "sites": [["Cu", "2e", 0.2148, 0.25, 0.2582], ["Au", "2e", 0.6722, 0.25, 0.4689], ["Au", "2e", 0.8226, 0.25, 0.0348], ["Zn", "2e", 0.0514, 0.25, 0.6605], ["Ga", "2e", 0.4581, 0.25, 0.8287]], "relaxed_in": "r²SCAN", "starting_structure": "a calculated one from the Alexandria database"}, "ground_state": {"method": "r²SCAN", "program": "our DFT code", "energy_above_hull_meV_per_atom": 60, "magnetic_order": "none"}, "notes_on_the_results": {"notes": ["Within 1.5 eV of the Fermi level the density of states, per eV and atom and averaged over about 0.1 eV, is highest (0.34) at the lower end of that range. Within 1.5 eV of the Fermi level it is lowest (0.19) at −0.20 eV.", "The rest of the states lies in shells that aren't named, such as most elements' outer s, or in no orbital, as between the atoms. At the Fermi level it is so large that the named shells are a poor description. Most metals' empty p shells aren't projected on, so their neighbours' counts and shares take in part of that weight."]}, "run_times": {"this_property": ["Our DFT code, r²SCAN single point with density of states (10 atoms, 360 k-points, 1,980-point k-mesh for the density of states): 51 s on 16 vCPUs (Intel Xeon)."]}}